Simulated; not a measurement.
{"step": "Co(iPr-dad)2* → Co(iPr-dad)* + iPr-dad*", "covered_by": "N(CH3)2*, 3 in the cell, or 2.0 a nm²", "abbreviations": {"iPr-dad": "1,4-diisopropyl-1,4-diazabutadiene, C8H16N2"}, "face": "CoSi₂(111)", "about": "Part of a network of reactions for the thermal atomic layer deposition of CoSi2 on itself. The slab was cut from the crystal at rev-vdW-DF2's lattice (a = 5.349 Å), and is 10.7 Å thick, with its lowest 50% of atoms held and Si outermost. In rev-vdW-DF2 it had the lowest surface energy of 18 endings of 9 low-index faces that aren't polar, each in its smallest cell, at chemical potentials midway between those of the film's equilibria with its two neighbouring solids. In rev-vdW-DF2's tests of this slab with Cl, CO and an adatom, a finer k-mesh than the energies' moved an energy of adsorption by up to 0.02 eV (1.6%), a wider cell (where the site was the same) by 0.01 eV (1.2%), and more held layers by 0.09 eV (7.5%), where the percentages are of those energies' mean size.", "method": "Plane-wave PAW DFT in our DFT code. rev-vdW-DF2 made the structures and vibrations, from starts that learned potentials proposed, and r²SCAN+rVV10, optB88-vdW and RPBE are single points on those structures. optB88-vdW is close kin to rev-vdW-DF2, so their agreement shows little. RPBE has no dispersion, so it binds large fragments too weakly, to the slab and to each other. A star marks what is adsorbed. Energies are electronic, with no zero-point energy unless they say so. PET-MAD ran with D3 dispersion. The slab is Co48Si96, with its lowest 72 atoms held, in a cell of 1.49 nm² by 35 Å, with a dipole correction. Its k-mesh is 2×2 shifted for structures and 3×3 shifted for energies, which are extrapolated from a Gaussian smearing of 0.2 eV. Each energy had a search for lower electronic states. rev-vdW-DF2's also tested for a magnet, and the other methods have spin only where it found one. In a bond or a structure the slab's atoms are marked (s) and the layer's (l), and z is from the slab's highest atom under the layer alone. Atoms count as bonded within 1.22 times the sum of their covalent radii plus 0.1 Å, and hollows of different stacking aren't told apart. Wavenumbers are with the slab held still, so by the reduced mass the stretch of a bond to one of its atoms is too low, by up to about half where that atom is much the lighter. The layer is held still too, so the stretch of a heavy atom's bond to one of its light atoms can be several times too low. The layer's copies are spectators, and whatever the equation names is added to them. Every structure has that same count, which stay whole on the slab but are arranged anew, and its energy is taken against the layer alone, as its own search arranged it, which needn't be the lowest way. What is added can squeeze the spectators into the rest of a small cell, which can cost more than on a wide face at this coverage. Only a metal atom that is added, bare or in a complex, may bond to spectators, and not if one of its ligands is their like. Any other bond to one counts as another species, and so as another step. Whether such a layer would form, or last at a process's temperature, isn't tested here. Each reactant and product is at its lowest found, in a cell of its own with the whole layer. But Co(iPr-dad)2* was sought by landing the free molecule, so a lower form may lie behind a barrier. A path may pass through such a form, and the values still count from the given one.", "the_layer_alone_in_rev-vdW-DF2": {"copies_by_their_bonds": {"N to 1 Co and 1 Si": 3}}, "search": "The learned potential PET-MAD began 64 scans, tried tops in 288 further arrangements of the spectators, and refined the lowest. DFT tried 2 of its lowest paths, and a lower one may exist. Moves between sites, of the spectators too, are taken to be faster than the step.", "known_errors": ["Against 15 barriers of small molecules on Ru, Rh, Ir and NiAl, derived from measurements (three are those of functionals that match molecular beams, one of them RPBE), the mean absolute error was 0.41 eV (46% of the mean size) in rev-vdW-DF2, 0.50 (55%) in r²SCAN+rVV10, 0.35 (39%) in optB88-vdW and 0.16 (18%) in RPBE. On average rev-vdW-DF2 put the 7 from the gas 0.56 eV (77%) too low, the 5 splittings on the surface 0.29 eV (31%) too low and the 3 recombinations 0.28 eV (22%) too high. In rev-vdW-DF2, 29 differences between them of over 0.2 eV (0.87 on average) were 58% off, and 86% had the right sign. So rev-vdW-DF2 missed our pass mark (0.2 eV and 25%, with differences under 50% off and 85% right in sign). RPBE met it. Trends between faces are barely tested. No measured case had a halogen, a precursor or a large ligand, or was on Mo or a silicide.", "In all 26 whole reactions that were checked against tabulated enthalpies (of metal halides, carbonyls and RuO₄), all four methods put the way from the gaseous precursor to the film too far uphill, by a mean 1.6 to 1.9 eV a molecule (47% to 57% of the mean size). Their spread doesn't show this error, and how it's shared among the steps is unknown.", "That check is of clean faces. Among spectators only two values were checked, water's binding among O on Ru and CO's barrier to burning among O on Rh (with 0.44 of a layer, against the measured 0.5), and the mean absolute error was 0.18 eV (20% of the mean size) in rev-vdW-DF2, 0.33 (37%) in r²SCAN+rVV10, 0.18 (21%) in optB88-vdW and 0.27 (30%) in RPBE. These are too few for a pass.", "A lower arrangement may exist. A fragment that is no step's reactant has seldom had such a start.", "Of 161 random states and tops on covered faces, a search twice as long from another seed found one lower by over 0.1 eV for 29 (18%), by 1.12 eV at most, and only a higher one for 25. It found one for 1 of the 2 that had none.", "In 14 random cases with no spin in the narrower cells, VASP's r²SCAN+rVV10 gave the saddles' heights over their two ends within 0.008 eV of this program's on average (1.0% of their mean size), and 0.04 eV at worst."], "outcome": "The top is a saddle that was converged on DFT's forces, with a negative curvature along its mode. DFT relaxations from its two sides gave the structures before and after it. Those could stop at 0.05 eV/Å, so either may be a shelf and no true minimum. It's the highest point of a path of several stages, not all of which DFT followed. The reactants are still whole on both sides of this saddle, so it only changes how they're bound. A further search went on from there towards the products, and its top lies 1.55 eV lower in rev-vdW-DF2.", "top_above_the_reactants_eV": {"covered": {"rev-vdW-DF2": 1.65, "r²SCAN+rVV10": 1.74, "optB88-vdW": 1.68, "RPBE": 3.54, "range": "1.89 eV, 88% of their mean size (0.09 eV without RPBE)"}, "clean": {"rev-vdW-DF2": 0.62, "r²SCAN+rVV10": 0.35, "optB88-vdW": 0.59, "RPBE": 0.52}}, "top_above_the_free_molecule_eV": {"covered": {"rev-vdW-DF2": 0.53, "r²SCAN+rVV10": 0.51, "optB88-vdW": 0.18, "RPBE": 4.58, "range": "4.40 eV, 303% of their mean size (0.35 eV without RPBE)", "signs": "agree"}, "clean": {"rev-vdW-DF2": -0.88, "r²SCAN+rVV10": -1.09, "optB88-vdW": -1.12, "RPBE": 0.93}}, "rise_of_the_top_from_the_clean_face_eV": {"rev-vdW-DF2": 1.41, "r²SCAN+rVV10": 1.61, "optB88-vdW": 1.3, "RPBE": 3.66, "range": "2.36 eV, 118% of their mean size (0.31 eV without RPBE)", "signs": "agree"}, "rates": {"about": "By transition-state theory, at kT/h over the highest in free energy of the top and the two sides, with no tunnelling, diffusion or count of equivalent paths. Where two fragments meet, a constant is per site, and is to be multiplied by both coverages. The adsorbate's atoms vibrate harmonically on a rigid slab, with imaginary modes and those under 50 cm⁻¹ raised to that, which understates the entropy of what is loosely bound. They leave out the layer's own vibrations and the entropy of its arrangements. The products apart have no energy here, so no rise to them is counted.", "°C": [200, 300, 400], "forward": {"rev-vdW-DF2_zero_point_change_to_the_top_eV": 0.07, "rev-vdW-DF2_prefactor_over_the_top_at_300_°C_per_s": "5.1e+09", "log10_rate_constant_per_s": {"rev-vdW-DF2": [-8.6, -5.5, -3.3], "r²SCAN+rVV10": [-9.6, -6.3, -3.9], "optB88-vdW": [-8.9, -5.7, -3.5], "RPBE": [-28.7, -22.1, -17.4], "range": [20.1, 16.6, 14.1], "range_without_RPBE": [1.0, 0.8, 0.6]}}, "from_the_gas": {"about": "Of an ideal gas that is trapped at every collision, and then either leaves or takes this step, on 15 sites a nm². It assumes a free way to where the path begins, which may be a ready hole in the layer, so the real chance may be orders of magnitude lower.", "collisions_per_site_and_s_at_10_Pa": [4400.0, 4000.0, 3700.0], "log10_chance_per_collision_if_the_way_in_is_free": {"rev-vdW-DF2": [-17.5, -16.2, -15.3], "r²SCAN+rVV10": [-17.3, -16.1, -15.2], "optB88-vdW": [-13.8, -13.2, -12.7], "RPBE": [-60.6, -51.8, -45.6], "range": [46.8, 38.6, 32.9], "range_without_RPBE": [3.7, 3.0, 2.6]}}}, "in_rev-vdW-DF2": {"apart": {"Co(iPr-dad)2*": "no bond to the slab"}, "along_the_path": {"before": {"eV_against_the_top_on_the_structures_mesh": -0.64, "parting_Co1–N43_Å": 1.85, "bonded": "N to 1 Si"}, "top": {"eV_against_the_top_on_the_structures_mesh": 0.0, "parting_Co1–N43_Å": 2.02, "bonded": "N to 1 Si"}, "after": {"eV_against_the_top_on_the_structures_mesh": -0.14, "parting_Co1–N43_Å": 2.3, "bonded": "Co to 1 Si; N to 1 Si (×2)"}}, "at_the_top": {"bonds_to_the_slab_Å": {"N38–Si(s)": [1.99]}, "own_bonds_Å": {"C2–C6": 1.54, "C6–C8": 1.53, "Co1–N12": 2.03, "C6–N12": 1.49, "N12–C13": 1.33, "C13–C15": 1.39, "Co1–N17": 1.9, "C15–N17": 1.34, "N17–C18": 1.49, "C18–C20": 1.53, "C18–C24": 1.53, "C28–C32": 1.53, "C32–C34": 1.52, "Co1–N38": 2.11, "C32–N38": 1.51, "N38–C39": 1.43, "C39–C41": 1.34, "Co1–N43": 2.02, "C41–N43": 1.39, "N43–C44": 1.51, "C44–C46": 1.55, "C44–C50": 1.53}, "bader_charge_e": -0.6, "bader_charges_e": {"Co1": 0.89, "C2": 0.02, "C6": 0.31, "C8": -0.01, "N12": -1.04, "C13": 0.49, "C15": 0.45, "N17": -1.03, "C18": 0.34, "C20": 0.02, "C24": 0.02, "C28": 0.01, "C32": 0.31, "C34": 0.0, "N38": -1.24, "C39": 0.25, "C41": 0.34, "N43": -1.05, "C44": 0.28, "C46": 0.01, "C50": -0.01}, "work_function_eV": {"the_layer_alone": 3.8, "with_it": 3.19}, "moment_of_the_cell_μB": 0.22, "wavenumbers_cm-1": "103i 31 44 62 75 78 84 101 104 118 133 137 144 153 167 180 184 195 203 221 227 232 238 241 250 253 264 266 272 280 289 292 300 313 322 342 381 389 405 429 430 444 450 471 503 513 522 538 577 611 615 679 705 713 732 788 815 843 850 852 858 886 901 902 908 915 921 924 925 938 941 970 983 989 1059 1078 1085 1087 1093 1103 1106 1117 1119 1134 1147 1153 1156 1174 1215 1221 1240 1281 1293 1295 1301 1317 1328 1334 1338 1340 1341 1344 1350 1358 1361 1367 1370 1377 1415 1419 1424 1426 1429 1432 1434 1436 1440 1442 1447 1451 1456 1459 1462 1467 1491 1510 1595 2793 2896 2920 2928 2932 2935 2938 2942 2943 2954 2974 2986 2988 2992 2999 3000 3003 3011 3018 3027 3029 3030 3033 3034 3036 3070 3075 3085 3098 3103 3121 3196", "to_the_nearest_spectators_Å": ["H36–H(l) 1.91", "H37–H(l) 2.11", "H42–H(l) 2.25"], "structure_Å": "Co1 0.00 0.00 2.82; C2 -2.35 3.09 4.29; H3 -3.11 3.86 4.10; H4 -1.74 3.43 5.14; H5 -2.85 2.17 4.59; C6 -1.44 2.94 3.05; H7 -2.03 2.59 2.18; C8 -0.93 4.36 2.74; H9 -0.58 4.88 3.64; H10 -1.76 4.95 2.31; H11 -0.14 4.33 1.99; N12 -0.36 1.94 3.28; C13 0.55 2.40 4.13; H14 0.57 3.44 4.46; C15 1.38 1.45 4.70; H16 2.04 1.69 5.54; N17 1.19 0.20 4.29; C18 1.66 -0.81 5.28; H19 1.71 -1.76 4.76; C20 3.06 -0.53 5.84; H21 3.76 -0.25 5.05; H22 3.43 -1.44 6.33; H23 3.06 0.26 6.61; C24 0.63 -0.96 6.40; H25 0.97 -1.71 7.13; H26 0.49 0.00 6.94; H27 -0.34 -1.27 6.01; C28 -2.62 -0.26 4.57; H29 -2.56 -1.35 4.73; H30 -1.66 0.19 4.85; H31 -3.41 0.13 5.24; C32 -2.98 0.03 3.11; H33 -2.97 1.11 2.91; C34 -4.40 -0.45 2.85; H35 -4.71 -0.29 1.81; H36 -4.53 -1.51 3.10; H37 -5.09 0.12 3.50; N38 -1.94 -0.54 2.19; C39 -1.92 -1.97 2.30; H40 -2.87 -2.51 2.29; C41 -0.75 -2.62 2.38; H42 -0.72 -3.71 2.40; N43 0.45 -1.91 2.36; C44 1.59 -2.82 2.76; H45 1.74 -3.52 1.92; C46 1.27 -3.75 3.96; H47 2.19 -4.03 4.49; H48 0.82 -4.69 3.60; H49 0.56 -3.32 4.68; C50 2.89 -2.01 2.86; H51 3.56 -2.41 3.64; H52 3.40 -2.08 1.90; H53 2.70 -0.95 3.04; Si(s) -2.24 -0.26 0.24; H(l) -4.82 -3.40 3.04; H(l) -6.81 1.18 2.91; H(l) -1.05 -5.79 1.62"}}, "notes": ["The two faces' tops are bound in unlike ways, so their difference includes a change of path.", "In RPBE the reactant lies above the free molecule at this structure, so barriers and rates from that state mean little there."], "run_times": ["a search for a fragment's layers with the learned potential PET-MAD (234 atoms): 5,157 s on 16 vCPUs (AMD EPYC).", "anneals by molecular dynamics, and relaxations with a learned potential, and not DFT (171 atoms): 37 s on one shared H100.", "relaxations with a learned potential, and not DFT (171 atoms): 1 s on one shared H100.", "rev-vdW-DF2 relaxation of a slab in our DFT code, 4 runs (171 atoms): 113 to 243 s each on 16 vCPUs (AMD EPYC, Intel Xeon).", "rev-vdW-DF2 single point on a slab in our DFT code, with a search for lower electronic states, 2 runs (171 atoms): 195 to 724 s each on 16 vCPUs (AMD EPYC, Intel Xeon).", "a search for a fragment's poses with the learned potential PET-MAD (197 atoms): 2,518 s on 16 vCPUs (AMD EPYC).", "a search for a step's saddles with the learned potential PET-MAD, 3 runs (197 to 224 atoms): 11,599 to 22,882 s each on 16 vCPUs (Intel Xeon).", "a search for a fragment's poses among spectators with the learned potential PET-MAD (224 atoms): 1,094 s on 16 vCPUs (AMD EPYC).", "rev-vdW-DF2 search for a saddle and its ends in our DFT code, with the learned potential PET-MAD choosing the steps, 2 runs (224 atoms): 3,050 to 3,688 s each on 16 vCPUs (Intel Xeon).", "a run of our DFT code that needed more memory (171 atoms): 284 s on 16 vCPUs (AMD EPYC).", "rev-vdW-DF2 single point on a slab in our DFT code, with a search for lower electronic states, 2 runs (171 to 224 atoms): 617 to 1,120 s each on 32 vCPUs (Intel Xeon).", "r²SCAN+rVV10 single point on a slab in our DFT code, with a search for lower electronic states (171 atoms): 620 s on 16 vCPUs (AMD EPYC).", "optB88-vdW single point on a slab in our DFT code, with a search for lower electronic states (171 atoms): 106 s on 16 vCPUs (AMD EPYC).", "RPBE single point on a slab in our DFT code, with a search for lower electronic states (171 atoms): 105 s on 16 vCPUs (AMD EPYC).", "r²SCAN+rVV10 single point on a slab in our DFT code, with a search for lower electronic states (224 atoms): 3,136 s on 32 vCPUs (AMD EPYC).", "optB88-vdW single point on a slab in our DFT code, with a search for lower electronic states (224 atoms): 1,228 s on 32 vCPUs (Intel Xeon).", "RPBE single point on a slab in our DFT code, with a search for lower electronic states (224 atoms): 876 s on 32 vCPUs (Intel Xeon).", "rev-vdW-DF2 force constants of an adsorbate by finite differences in our DFT code, 9 runs (224 atoms): 1,268 to 4,096 s each on 16 vCPUs (AMD EPYC, Intel Xeon)."]}